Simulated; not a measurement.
{"formula": "YAuO3", "space_group": "P2_1/m", "property": "large polarons", "method": {"name": "r²SCAN, by Fröhlich's model and Feynman's solution of it, from the band masses, the Born charges and the vibrations at Γ", "program": "dft", "known_error": "In our tests on six simple semiconductors and halides, the electrons' coupling lay within 20% of the value that follows from measurements in five (listed by Devreese, arXiv:cond-mat/0004497) and was half of it in CuCl (whose measured phonon we took from memory), and holes, edges of d or f bands and compounds of Pb, Bi or Po weren't tested."}, "notes": ["Spin–orbit coupling is left out. Where an edge is made of the levels of Au, other than s levels, it can change that carrier's mass severalfold, and the other values change with the mass.", "Masses are in electron masses, at the polar phonons' energy from each band edge, and α is the Fröhlich coupling. The model leaves out short-range forces, which can trap a carrier whatever its α.", "Here k is in the reciprocal vectors of the cell that is given.", "The remaining notes are on the crystal's structure and ground state.", "In our tests on compounds of Rh, Ir, Pd, Pt or Au with oxygen or a halogen, the gap in r²SCAN was typically 30 to 50% narrower than HSE06's, which may itself be too wide."], "caution": "Some of these results are doubtful; see the notes after them.", "values": {"electron_frohlich_coupling": 1.8, "electron_polaron_binding_meV": 95, "electron_polaron_mass_m_e": 1.7, "hole_frohlich_coupling": 2.33, "hole_polaron_binding_meV": 121, "hole_polaron_mass_m_e": 2.7, "mean_longitudinal_polar_phonon_meV": 51}, "structure": {"cell": {"a": 3.423, "b": 6.778, "c": 5.52, "beta": 91.15}, "sites": [["Y", "2e", 0.2651, 0.25, 0.506], ["Au", "2a", 0, 0, 0], ["O", "2e", 0.8178, 0.25, 0.1636], ["O", "4f", 0.2441, 0.556, 0.3236]], "relaxed_in": "r²SCAN", "starting_structure": "a calculated one from the Alexandria database"}, "ground_state": {"method": "r²SCAN", "program": "dft", "energy_above_hull_meV_per_atom": 6, "magnetic_order": "none"}, "notes_on_the_results": {"notes": ["ε∞ is 5.74 and ε₀ is 12.4, and 1/ε∞ − 1/ε₀, as a mean over directions, is 0.0957. The longitudinal polar modes that screen most lie between 16 and 85 meV. One mean stands for them only roughly.", "Electrons, at a point near k = (0.21, 0, −0.5): the conductivity mass is 1.2, and α uses ⟨√m⟩² = 1.2. Summed over the polar modes, α is 1.80, and with a mean phonon of 51 meV the length √(ħ/2mω) is 7.8 Å. The polaron is bound by 94.9 meV, and its mass is 1.7.", "Holes, at the zone-boundary point k = (0, 0, 0.5): the conductivity mass is 1.6, and α uses ⟨√m⟩² = 1.9. Summed over the polar modes, α is 2.33, and with a mean phonon of 50 meV the length √(ħ/2mω) is 6.4 Å. The polaron is bound by 121 meV, and its mass is 2.7. With the band's anisotropy, the coupling is taken to add to the polaron's mass as α = 2.58 would in a round band. By direction and band, the masses run from about 1.1 to 6.6 or more, so one mass stands for them only roughly.", "With so narrow a calculated gap, ε∞ and a light band's mass can be far off, and the polarons' values with them.", "The remaining notes are on the crystal's structure and ground state.", "The crystal lies 6 meV per atom above another structure of this formula, one built by analogy with a form of LaAuO₃, in space group Pbcm."]}, "run_times": {"this_property": ["r²SCAN DFPT Γ-point phonons, permittivity and Born charges with their ground state (10 atoms, 108 k-points, further k-points of its own for the field's response): 61 s on 16 vCPUs (Intel Xeon).", "r²SCAN single point with band energies (10 atoms, 64 k-points, bands at 197 k-points): 8 s on 16 vCPUs (Intel Xeon).", "r²SCAN single point with band energies, 3 runs (10 atoms, 64 k-points): from 8 s (bands at 1 k-point) to 13 s (bands at 105 k-points) on 4 vCPUs (Intel Xeon), summing to 30 s.", "Together these used 20 vCPU-minutes."]}}